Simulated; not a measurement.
{"material": "amorphous Ge₂₀Se₄₈Te₃₂", "nominal_atomic_percent": {"Ge": 20.0, "Se": 48.0, "Te": 32.0}, "how_its_cells_were_made": "A learned potential (a NEP) cooled 6 melts of about 100 atoms (starting temperature 1200 K) at 0.7 K/ps, under 0.3 GPa, and another, PET-MAD, annealed them. VASP, in r²SCAN+rVV10 without spin, then relaxed each glass's atoms and volume at 0 K. The melts were cooled under a load, which was chosen to bring six trial glasses near their measured densities. So fast a quench leaves more disorder than a real glass has, and the composition may really crystallise or unmix.", "cell": "Number 3 of 6. One cell's values scatter about the glass's.", "atoms_in_the_cell": {"Ge": 20, "Se": 48, "Te": 32}, "structure": {"method": "A learned potential's quench, last relaxed in r²SCAN+rVV10 by our DFT code.", "cubic_cell_side_angstrom": 14.887, "positions_angstrom": {"Ge": [[4.93, 5.2, 1.59], [8.39, 5.4, 2.72], [9.6, 9.27, 14.64], [9.79, 2.39, 2.11], [1.37, 10.51, 2.66], [0.17, 9.93, 5.54], [5.25, 5.3, 7.04], [11.69, 6.96, 11.04], [12.56, 8.7, 7.86], [6.57, 10.31, 1.46], [4.8, 11.9, 3.7], [6.97, 2.68, 8.89], [8.43, 0.41, 10.37], [12.6, 4.71, 2.4], [13.62, 4.48, 12.45], [10.68, 6.63, 5.33], [12.35, 11.38, 14.78], [4.34, 4.7, 10.35], [11.86, 14.21, 1.92], [1.19, 2.87, 10.66]], "Se": [[4.16, 11.11, 13.39], [4.54, 6.12, 4.92], [3.37, 13.36, 8.93], [6.19, 3.13, 6.7], [4.21, 6.27, 12.18], [9.28, 2.14, 8.91], [12.73, 0.13, 3.97], [6.71, 4.54, 10.31], [12.65, 6.51, 13.16], [6.55, 7.04, 8.06], [6.79, 6.68, 1.53], [8.74, 7.29, 13.57], [9.48, 13.28, 9.54], [6.11, 0.66, 9.86], [3.2, 6.85, 1.46], [10.42, 5.75, 1.56], [14.45, 7.91, 6.65], [9.52, 0.03, 1.81], [7.58, 3.14, 2.58], [7.28, 14.41, 6.92], [2.21, 9.23, 4.52], [10.33, 2.55, 4.57], [8.35, 0.72, 12.65], [11.94, 9.04, 14.88], [11.87, 3.29, 11.34], [11.66, 8.34, 4.03], [1.95, 2.66, 5.05], [1.03, 9.6, 0.46], [14.69, 3.37, 14.2], [2.67, 12.46, 2.37], [6.33, 12.61, 1.82], [0.48, 5.14, 10.96], [5.08, 9.49, 3.07], [4.62, 4.05, 3.65], [11.62, 4.97, 9.69], [13.32, 14.77, 0.18], [13.2, 8.56, 10.15], [3.53, 2.56, 10.95], [8.37, 6.27, 4.95], [12.09, 10.89, 7.26], [11.2, 11.95, 1.88], [3.25, 5.33, 8.34], [14.04, 10.86, 3.58], [8.72, 9.39, 1.97], [0.37, 14.51, 10.15], [11.34, 12.09, 12.74], [3.22, 9.31, 7.95], [10.61, 7.34, 7.63]], "Te": [[12.8, 13.95, 10.06], [1.57, 1.45, 2.82], [1.31, 5.15, 1.73], [0.63, 5.06, 4.38], [12.49, 14.56, 7.39], [10.71, 3.12, 14.64], [0.26, 14.03, 3.52], [14.72, 11.88, 7.29], [7.65, 11.63, 9.93], [3.89, 9.94, 10.38], [2.33, 13.19, 6.58], [12.07, 4.34, 5.07], [5.6, 1.25, 0.76], [9.3, 7.99, 11.21], [8.29, 14.62, 4.49], [14.72, 3.18, 8.43], [0.17, 1.36, 12.55], [3.68, 14.88, 14.08], [10.9, 0.57, 13.53], [0.01, 11.92, 14.74], [8.9, 11.45, 13.32], [5.33, 8.75, 6.62], [4.63, 3.58, 14.49], [6.47, 12.04, 7.22], [14.79, 1.2, 6.54], [2.41, 7.89, 11.5], [8.21, 10.74, 5.39], [10.1, 12.67, 5.21], [1.76, 12.24, 10.53], [13.69, 7.15, 2.92], [6.07, 9.49, 13.86], [5.23, 13.31, 12.52]]}}, "density": {"method": "The volume that VASP's r²SCAN+rVV10 gave after the learned potential's quench.", "known_error": "It was about 4% under the measured density in 32 chalcogenide glasses and films.", "g_per_cm3": 4.69}, "thermal_conductivity": {"method": "Calculated by the harmonic theory of Allen and Feldman, in r²SCAN+rVV10 without spin, by our plane-wave PAW DFT code. That relaxed the cell's atoms again at its volume, to 0.003 eV/Å, and found its force constants by perturbation theory, at 300 eV and Γ. They were interpolated to 4×4×4 wavevectors. The long-ranged forces of the Born charges are left out in this cell, where the filled and empty levels at that k-point, which may be a defect's, lie within 0.5 eV, and the levels there are smeared by 0.05 eV. A mode's diffusivity sums its couplings to the others by the heat flux, and we gave that sum's delta function a Gaussian's standard deviation of 0.34 meV, which is four spacings of the lower half of the modes. The modes have Bose–Einstein statistics, and the structure is frozen at every temperature. Anharmonicity, the long free paths of sound waves, any electrons' heat and a film's interfaces are left out.", "known_error": "It usually reads low, and it failed its check on changes. For about 35 chalcogenide glasses and films at room temperature, it gave a median of about 0.75 of the measured value, and 0.6 to 1.15 for eight in ten. Most bulk selenides read about 0.7, as did Ge₂Sb₂Te₅, the best-measured film, while one laboratory's films and two Te-rich glasses mostly read high. It followed the changes among bulk Ge–Ga–Se glasses, but among like tellurides it did worse than assuming none. Other temperatures are unchecked, and many such glasses soften or crystallise below 600 K.", "at_300_k_w_per_m_k": 0.119, "along_x_y_and_z_at_300_k_w_per_m_k": [0.119, 0.127, 0.112], "by_temperature_w_per_m_k": {"100 K": 0.111, "150 K": 0.116, "200 K": 0.118, "250 K": 0.119, "300 K": 0.119, "400 K": 0.12, "500 K": 0.12, "600 K": 0.12}}, "run_times": ["r²SCAN+rVV10 relaxation, perturbation theory and Allen–Feldman sums in our DFT code (100 atoms): 2,723 s on 16 vCPUs (AMD EPYC)."]}